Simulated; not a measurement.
{"formula": "Ag3InF8", "space_group": "P1", "property": "refractive index and optical absorption", "method": {"name": "r²SCAN by independent particles, moved to HSE06's gap, without excitons, local fields, phonons or spin–orbit coupling", "program": "dft", "known_error": "We have no test on magnets, and in our tests on 54 other crystals with direct gaps over 1.2 eV, it missed the refractive index measured below the gap by 3% on average."}, "notes": ["Spin–orbit coupling, which is left out, may change the gap and this spectrum.", "The onsets share the error of HSE06's gap. We have no test on such magnets, and in our tests on 44 magnetic insulators of 3d metals HSE06 missed the measured gap by 0.7 eV on average.", "The remaining notes are on the crystal's structure and ground state.", "r²SCAN can choose the wrong magnetic order, or give one to a crystal that really has none."], "caution": "Some of these results are doubtful; see the notes after them.", "structure": {"cell": {"a": 5.51, "b": 6.142, "c": 6.743, "alpha": 88.45, "beta": 87.12, "gamma": 63.69}, "sites": [["Ag", "1a", 0, 0, 0], ["Ag", "1a", 0.0008, 0.4886, 0.2507], ["Ag", "1a", 0.4933, 0.9981, 0.4943], ["In", "1a", 0.9852, 0.5216, 0.7461], ["F", "1a", 0.1884, 0.134, 0.7388], ["F", "1a", 0.2015, 0.1057, 0.2588], ["F", "1a", 0.222, 0.5729, 0.9437], ["F", "1a", 0.2361, 0.4817, 0.491], ["F", "1a", 0.7013, 0.551, 0.553], ["F", "1a", 0.7846, 0.9071, 0.7342], ["F", "1a", 0.7941, 0.4547, 0.0036], ["F", "1a", 0.7974, 0.8773, 0.2523]], "relaxed_in": "r²SCAN", "starting_structure": "a calculated one from the Alexandria database"}, "values": {"refractive_index_at_long_wavelengths": 2.56, "electronic_permittivity": 6.95, "refractive_index_at_589_nm": 0.89, "refractive_index_at_589_nm_by_polarisation": {"at 16° from c": 0.47, "at 13° from a": 0.76, "nearly perpendicular to the ac plane": 1.44}, "birefringence_at_long_wavelengths": 1.53, "birefringence_at_589_nm": 0.969, "abbe_number": null, "onset_of_direct_absorption_at_1_per_μm_eV": 0.9, "onset_above_band_gap_eV": 0.05, "onset_of_direct_absorption_at_10_per_μm_eV": 0.98, "direct_absorption_at_589_nm_per_μm": 11, "efficiency_of_an_ideal_solar_cell_0.5_μm_thick_by_direct_absorption_percent": 26.9}, "ground_state": {"method": "r²SCAN", "program": "dft", "energy_above_hull_meV_per_atom": 78, "magnetic_order": "antiferromagnetic"}, "notes_on_the_results": {"notes": ["Every transition is moved up by 0.62 eV, which makes the least direct gap 0.90 eV, as in HSE06. The band gap in HSE06 is 0.85 eV, and without phonons nothing is absorbed between the two.", "The transition across r²SCAN's least direct gap is weak: its Kane energy 2|p|²/m is 0.30 eV, as a mean over polarisations. No transition at that point up to 3.0 eV higher has a mean Kane energy of 1 eV. But absorption is strong just above that gap, so the transition across the least direct gap doesn't describe the edge.", "Some polarisation reaches 1 per μm at 0.90 eV, and at 1.29 eV all of them do, a spread of 0.39 eV. The first polarisation lies at 46° from c and the last nearly perpendicular to the ac plane, 88° apart.", "Up to 8 eV, the mean ε₂, smoothed, has peaks of 16 at 1.1 eV, 0.50 at 3.1 eV, 1.4 at 4.8 eV and 1.2 at 5.4 eV.", "Light of 589 nm lies above the direct gap, so the index there is the real part of a complex one, which we haven't tested and which can change fast with the wavelength. The mean index rises by 0.3963 from 656 to 486 nm, for an Abbe number of -0.2, which doesn't count, since the crystal absorbs at or near those wavelengths.", "The mean indices, the absorption, its onsets and the efficiency are from n and k averaged over the three principal polarisations, whose permittivities are the eigenvalues of the complex tensor. The electronic permittivity is the mean of those eigenvalues in the static limit, and so needn't be the mean index squared. At 589 nm the three polarisations have indices of 0.47, 0.77 and 1.43, and coefficients 4πk/λ of 20, 8.1 and 5.9 per μm. The onsets that are given for single polarisations are for linear ones, which needn't be these. Where the polarisations differ much, a real film or powder can be far from their mean, depending on its grains' size and orientation. Strong transitions at lower photon energies push at least one polarisation's ε₁ near or below zero there. Local fields and those transitions' lifetimes would move and weaken that resonance, so the values at this wavelength are only rough.", "Sunlight (AM1.5G) offers 52.3 mA/cm² above the band gap of 0.85 eV, of which a film 500 nm thick on a mirror, with no reflection at its front, absorbs 51.7. With only the radiative loss of a perfect absorber with that gap, a film's efficiency would be 26.9%. That is as uncertain as the absorption near the edge.", "The shift exceeds the gap that it corrects, so the strength of the absorption near the edge is uncertain. Where that absorption is strong, the index is uncertain too, even at long wavelengths. In a magnet one shift for all transitions is crude, and those within an ion's own shell, which colour many such crystals, are missing.", "The remaining notes are on the crystal's structure and ground state.", "The crystal's relaxation began in space group C222 with 12 atoms in the primitive cell, and didn't keep that symmetry.", "Without a U, the gap in r²SCAN of a compound with moments on an open d shell can be several times too narrow."]}, "run_times": {"this_property": ["HSE06 single point with band energies, 2 runs (24 atoms, 24 k-points, spin-polarised): 2.9 min (bands at 6 k-points) and 3.3 min (bands at 7 k-points) on 16 vCPUs (AMD EPYC).", "PBEsol+U single point, 2 runs (24 atoms, 8 k-points, spin-polarised): 15 to 17 s each on 4 vCPUs (AMD EPYC).", "PBEsol+U search for the lowest filling of the orbitals (24 atoms, 8 k-points, spin-polarised, light settings): 38 s on 4 vCPUs (AMD EPYC).", "HSE06 single point with band energies (24 atoms, 24 k-points, bands at 6 k-points, spin-polarised): 17 min on 16 vCPUs (AMD EPYC).", "r²SCAN single point with independent-particle optics, 2 runs (24 atoms, 288 k-points, spin-polarised): 3.9 min (1 k-point for the optics, 29 empty bands) and 2.5 h (83 empty bands) on 16 vCPUs (AMD EPYC).", "Together these used 48 vCPU-hours."]}}